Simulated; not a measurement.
{"formula": "AlTe", "space_group": "P6_3/mmc", "property": "quasiparticle band gap", "method": {"name": "G₀W₀ from r²SCAN, without phonons or spin–orbit coupling, but for the values that name the coupling", "program": "dft", "known_error": "In our tests on 16 semiconductors with heavy atoms, none an oxide, G₀W₀ from r²SCAN missed the measured band gap by 0.2 eV on average without spin–orbit coupling, and by 0.13 with it."}, "notes": ["For the gap with spin–orbit coupling, each band edge is moved as the coupling moves it in r²SCAN.", "The DFT code gives the quasiparticle levels, and our own scripts extrapolate them in plane waves and k-points and interpolate them onto a denser mesh of k-points."], "values": {"band_gap_eV": 1.94, "gap_type": "indirect", "valence_top_at": "Γ", "conduction_bottom_at": "M", "least_direct_gap_eV": 2.94, "least_direct_gap_at": "Γ", "numerical_error_eV": 0.07, "quasiparticle_weight_at_valence_top": 0.78, "quasiparticle_weight_at_conduction_bottom": 0.79, "gap_between_the_same_states_in_r²SCAN_eV": 1.17, "gap_between_the_same_states_with_bare_exchange_eV": 6.0, "band_gap_with_spin_orbit_eV": 1.87, "least_direct_gap_with_spin_orbit_eV": 2.88}, "structure": {"cell": {"a": 4.08, "c": 17.404}, "sites": [["Al", "4f", "1/3", "2/3", 0.1764], ["Te", "4f", "1/3", "2/3", 0.6035]], "relaxed_in": "r²SCAN+rVV10", "starting_structure": "a calculated one, made by putting other elements into a structure from the Materials Project or the Crystallography Open Database and relaxing it with the learned potential PET-OMat"}, "ground_state": {"method": "r²SCAN+rVV10", "program": "dft", "energy_above_hull_meV_per_atom": 2, "band_gap_eV": 1.08, "band_gap_with_spin_orbit_eV": 0.99, "magnetic_order": "none"}, "notes_on_the_results": {"notes": ["G₀W₀ starts from r²SCAN without rVV10, whose gap on this structure is 1.13 eV.", "In r²SCAN+rVV10 the conduction-band bottom is at K, where G₀W₀'s band is too near its own bottom to tell which is lower.", "On 72 k-points, with the screening and the empty bands cut off at 100 eV, G₀W₀'s gap is an unconverged 1.75 eV. Extrapolating the mesh, from 50 and 72 points, changes that by +0.05 eV. Extrapolating the basis, by runs with harder PAW files and cutoffs of up to 260 eV on a coarser mesh, and by a remainder that is fitted to higher cutoffs in small cells, changes it by +0.14 eV. The numerical error is about ±0.07 eV, mostly from the basis."]}, "run_times": {"this_property": ["G₀W₀@r²SCAN quasiparticle energies with their ground state, 3 runs (8 atoms): from 19 s (50 k-points, 608 bands, 100 eV screening cutoff) to 59 s (4 k-points, 2,442 bands, 260 eV screening cutoff) on 16 vCPUs (Intel Xeon), summing to 2.0 min.", "G₀W₀@r²SCAN quasiparticle energies with their ground state, 3 runs (8 atoms, 4 k-points): from 11 s (608 bands, 100 eV screening cutoff) to 64 s (1,261 bands, 165 eV screening cutoff) on 4 vCPUs (Intel Xeon), summing to 99 s.", "r²SCAN+rVV10 single point with band energies (8 atoms, 72 k-points, bands at 12 k-points): 11 s on 4 vCPUs (Intel Xeon).", "r²SCAN single point, 2 runs (8 atoms): 7 s (72 k-points) and 9 s (243 k-points) on 4 vCPUs (AMD EPYC).", "r²SCAN single point with band energies, 3 runs (8 atoms, 72 k-points): from 7 s (bands at 8 k-points) to 11 s (bands at 47 k-points) on 4 vCPUs (AMD EPYC), summing to 26 s.", "r²SCAN+SOC single point with band energies (8 atoms, 72 k-points, with a search for the band edges over many further k-points): 8 s on 16 vCPUs (Intel Xeon).", "r²SCAN single point with band energies (8 atoms, 72 k-points, bands at 1 k-point): 8 s on 4 vCPUs (Intel Xeon).", "Together these used 45 vCPU-minutes."]}}